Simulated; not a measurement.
{"formula": "BeSeO4·4H2O", "space_group": "Cmce", "property": "spin–orbit splittings at the band edges", "method": {"name": "r²SCAN with spin–orbit coupling", "program": "dft", "known_error": "In our tests on 11 semiconductors with no atom heavier than tellurium, r²SCAN's split-off energies were typically 5% under the measured ones (in Carrier and Wei, arXiv:cond-mat/0403409), while its gaps are usually too narrow, and its spin splittings have had only one test against measurement (Sakano et al., arXiv:1205.3005)."}, "notes": ["The bands, and so the gap, were made self-consistent with spin–orbit coupling, with no atom moved.", "The crystal has an inversion, which with time reversal keeps every level twofold, so no band's spins are split.", "The remaining notes are on the crystal's structure and ground state.", "In a crystal of molecules, the gap in r²SCAN+rVV10 was typically 35 to 45% narrower than by G₀W₀ in our tests."], "structure": {"cell": {"a": 12.099, "b": 11.337, "c": 10.346}, "sites": [["Be", "8f", 0, 0.252, 0.2256], ["H", "16g", 0.0668, 0.073, 0.1499], ["H", "16g", 0.0669, 0.1245, 0.5735], ["H", "16g", 0.1411, 0.155, 0.8295], ["H", "16g", 0.1462, 0.2059, 0.3618], ["Se", "8d", 0.2456, 0, 0], ["O", "8f", 0, 0.1229, 0.1627], ["O", "8f", 0, 0.136, 0.628], ["O", "16g", 0.1162, 0.2345, 0.8017], ["O", "16g", 0.1677, 0.0173, 0.8708], ["O", "16g", 0.1763, 0.1178, 0.4839]], "relaxed_in": "r²SCAN+rVV10", "starting_structure": "a calculated one from the Materials Project"}, "values": {"r²SCAN_gap_without_the_coupling_eV": 4.99, "r²SCAN_gap_with_the_coupling_eV": 4.99, "valence_top_at": "Γ", "conduction_bottom_at": "Γ", "valence_spin_splitting_meV": 0, "valence_spin_splitting_coefficient_α_eV_Å": 0, "conduction_spin_splitting_meV": 0, "conduction_spin_splitting_coefficient_α_eV_Å": 0}, "ground_state": {"method": "r²SCAN+rVV10", "program": "dft", "energy_above_hull_meV_per_atom": 0, "magnetic_order": "none"}, "notes_on_the_results": {"notes": ["Without the coupling, neither edge is a threefold level that lies clear of the other bands, so no split-off energy is given."]}, "run_times": {"this_property": ["r²SCAN single point, 2 runs (72 atoms): 13 s (16 k-points) and 14 s (60 k-points) on 16 vCPUs.", "r²SCAN single point with band energies, 2 runs (72 atoms, 16 k-points): 7 s (bands at 4 k-points) and 40 s (bands at 34 k-points) on 16 vCPUs.", "r²SCAN+SOC single point with band energies (72 atoms, 16 k-points, with a search for the band edges over many further k-points): 34 s on 16 vCPUs (AMD EPYC).", "Together these used 29 vCPU-minutes."]}}